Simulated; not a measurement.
{"formula": "C10H8N2O4", "space_group": "P2_1", "property": "relaxed structure and formation energy", "method": {"name": "r²SCAN+rVV10", "program": "dft", "known_error": "On molecular and organic crystals with hydrogen in our tests, none with a Hubbard U, it put 14 formation energies 0.1 eV per atom below their measured enthalpies, and made volumes 5% too small, on average. Its competing phases and elements may have used any of our builds. Put on one zero, their energies agreed within 0.13 meV per atom in nine of ten, but about one magnetic run in fifty ended in another state."}, "notes": ["The hull is built from a list of measured and predicted phases of these elements, in the same method. Most of those were relaxed by a learned potential and then loosely by DFT, which in a few left the potential's cell as it was.", "The formation energy leaves out zero-point energy, which matters with so much hydrogen.", "The cohesive energy is relative to free atoms, and not to free molecules.", "An organic compound can lie far above the hull and still keep, since its bonds change only over high barriers.", "The groups are judged by their atoms' distances, and leave out bonds to metals.", "A label such as C1 counts that element's sites, in the structure's order.", "The formation energy is relative to graphite, H₂ molecules, O₂ molecules and N₂ molecules.", "Our list of phases has no other structure of this formula, so none was compared.", "In a crystal of molecules, the gap in r²SCAN+rVV10 was typically 35 to 45% narrower than by G₀W₀ in our tests."], "structure": {"cell": {"a": 6.591, "b": 6.891, "c": 10.308, "beta": 108.18}, "sites": [["C", "2a", 0.0131, 0, 0.4783], ["C", "2a", 0.0204, 0.9591, 0.3479], ["C", "2a", 0.0783, 0.7476, 0.0997], ["C", "2a", 0.1566, 0.7277, 0.978], ["C", "2a", 0.1944, 0.9854, 0.5911], ["C", "2a", 0.212, 0.9007, 0.3295], ["C", "2a", 0.3678, 0.8367, 0.0156], ["C", "2a", 0.3824, 0.9255, 0.5692], ["C", "2a", 0.3932, 0.9266, 0.1522], ["C", "2a", 0.3953, 0.8813, 0.4407], ["H", "2a", 0.036, 0.7877, 0.8885], ["H", "2a", 0.1223, 0.4751, 0.7385], ["H", "2a", 0.1361, 0.5461, 0.5084], ["H", "2a", 0.1737, 0.5734, 0.9604], ["H", "2a", 0.1904, 0.0204, 0.6927], ["H", "2a", 0.3717, 0.9496, 0.9429], ["H", "2a", 0.4544, 0.3364, 0.5711], ["H", "2a", 0.5056, 0.7431, 0.0259], ["O", "2a", 0.0821, 0.1792, 0.885], ["O", "2a", 0.261, 0.3483, 0.3349], ["O", "2a", 0.4266, 0.4745, 0.2044], ["O", "2a", 0.4673, 0.5353, 0.7832], ["N", "2a", 0.2242, 0.8629, 0.1972], ["N", "2a", 0.4218, 0.4142, 0.3154]], "relaxed_in": "r²SCAN+rVV10", "before_relaxation": {"source": "a measured one from the Crystallography Open Database", "space_group": "P2_1", "cell": {"a": 6.632, "b": 7.094, "c": 10.426, "beta": 108.23}, "sites": [["C", "2a", 0.0176, 0, 0.4795], ["C", "2a", 0.0254, 0.958, 0.3516], ["C", "2a", 0.0784, 0.7434, 0.1081], ["C", "2a", 0.1516, 0.7271, 0.9859], ["C", "2a", 0.1965, 0.9835, 0.5919], ["C", "2a", 0.2143, 0.8962, 0.335], ["C", "2a", 0.3605, 0.8332, 0.0205], ["C", "2a", 0.3814, 0.9213, 0.5713], ["C", "2a", 0.3916, 0.9182, 0.1568], ["C", "2a", 0.3956, 0.8752, 0.4453], ["H", "2a", 0.0461, 0.7837, 0.906], ["H", "2a", 0.098, 0.4714, 0.7246], ["H", "2a", 0.1124, 0.5408, 0.5094], ["H", "2a", 0.172, 0.5932, 0.9662], ["H", "2a", 0.1922, 0.0139, 0.6798], ["H", "2a", 0.3542, 0.9326, 0.9528], ["H", "2a", 0.4753, 0.3309, 0.5652], ["H", "2a", 0.4785, 0.7461, 0.0232], ["O", "2a", 0.0774, 0.1759, 0.874], ["O", "2a", 0.2633, 0.344, 0.3316], ["O", "2a", 0.4313, 0.4626, 0.2029], ["O", "2a", 0.4683, 0.5219, 0.7803], ["N", "2a", 0.2263, 0.8554, 0.2035], ["N", "2a", 0.424, 0.4071, 0.3126]]}}, "values": {"formation_energy_eV_per_atom": -0.232, "energy_above_hull_meV_per_atom": 338, "cohesive_energy_eV_per_atom": 5.1, "band_gap_eV": 2.78, "gap_is_direct": false, "least_direct_gap_eV": 2.8, "density_g_per_cm3": 1.64, "volume_Å3_per_atom": 9.27, "magnetic_order": "none", "covalent_groups_of_non_metals_per_formula_unit": {"C10H8N2O4": 1}, "dimensions_of_bonding": 0, "is_polar": true, "nearest_neighbours_Å": {"C–H": 1.08, "C–O": 1.21, "O–N": 1.23, "C–C": 1.39, "C–N": 1.4}, "neighbours": {"C1, C2, C5 and C10": "1 H at 1.08 Å and 2 C at 1.39 Å (C–C–C 118 to 121°)", "C3 and C9": "1 O at 1.21 Å, 1 N at 1.40 Å and 1 C at 1.50 Å", "C4 and C7": "2 H at 1.09 Å (107 to 108° apart) and 2 C at 1.50 to 1.52 Å (C–C–C 106°)", "C6 and C8": "2 C at 1.39 Å and 1 N at 1.42 to 1.46 Å", "H1, H2, H3, H4, H5, H6, H7 and H8": "1 C at 1.08 to 1.09 Å", "O1 and O4": "1 C at 1.21 Å", "O2 and O3": "1 N at 1.23 Å", "N1": "3 C (2 at 1.40 and 1 at 1.42 Å)", "N2": "2 O at 1.23 Å (124° apart) and 1 C at 1.46 Å"}, "lowest_mixture_of_other_formulas": [{"formula": "NH4HCO3", "space_group": "Pccn", "share_of_atoms": 0.417, "formation_energy_eV_per_atom": -0.965, "structure_is_from": "the Materials Project"}, {"formula": "C", "share_of_atoms": 0.354}, {"formula": "NH4CH2O2N", "space_group": "Ibam", "share_of_atoms": 0.229, "formation_energy_eV_per_atom": -0.731, "structure_is_from": "the Materials Project"}], "energy_above_that_mixture_meV_per_atom": 338}, "measured": ["Measured at 120 K: a = 6.632 Å, b = 7.094 Å, c = 10.426 Å and β = 108.23° (Glidewell et al., Acta Crystallographica C, 2005; COD 2014887). The relaxed volume is 4.5% smaller. In the measured cell, the relaxed fractional coordinates put every atom but H within 0.11 Å of its measured place, and every H within 0.20 Å. A measured place of H is often rough, above all where it was found with X-rays, which hardly see H and put it too near the atom that it is bonded to.", "Measured: volume 9.71 Å³/atom (120 K, diffraction)."], "notes_on_the_results": {"notes": ["DFT reaches this structure both by itself and after a learned potential has taken the relaxation's first steps. No distortion of lower symmetry was looked for, except any that an order of spins or orbitals brings, so the crystal may be unstable against one.", "The strongest bonds, judged by their lengths, form separate C₁₀H₈O₄N₂ groups, and the shortest contact between those is H–H at 2.16 Å. Between atoms other than H it is C–O at 2.90 Å.", "No moments survive from a start with parallel spins.", "The band gap is indirect, from a point near k = (0.02, 0.01, −0.3) to a point near k = (0.21, 0, 0.32). At their nearest, the two edges' k-points lie 0.24 Å⁻¹ apart. The least direct gap lies at a point near k = (0.04, 0, 0.37). Here k is in the reciprocal axes of the conventional cell."]}, "run_times": {"relaxation_and_ground_state": ["The learned potential PET-MAD, first guess at the structure, which DFT may not use (48 atoms): 32 s on 4 vCPUs (AMD EPYC).", "r²SCAN+rVV10 single point, 2 runs (48 atoms, 24 k-points, spin-polarised): 12 to 15 s each on 16 vCPUs (AMD EPYC).", "r²SCAN+rVV10 relaxation, 4 runs (48 atoms): from 14 s (12 k-points, 7 steps) to 29 s (24 k-points, 13 steps) on 16 vCPUs (AMD EPYC), summing to 79 s.", "r²SCAN+rVV10 single point with band energies, 3 runs (48 atoms, 24 k-points): from 17 s (bands at 37 k-points) to 24 s (bands at 77 k-points) on 16 vCPUs (AMD EPYC), summing to 59 s.", "Together these used 46 vCPU-minutes."]}}